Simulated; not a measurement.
{"formula": "C16H11Cl4CsO6", "space_group": "P-1", "property": "Bader charges", "method": {"name": "r²SCAN+rVV10, with Bader's analysis of the density", "program": "our DFT code", "known_error": "In our tests on over 100 crystals, our DFT code's and VASP's mean charges of an element differed by 0.01 e in the median, and by about 0.3 e at most, in perchlorates, where our DFT code's match a calculation with all the electrons."}, "notes": ["Sites are numbered by element in the order of the structure's list, and are given only where an element's atoms differ by 0.05 e or more.", "A Bader charge is not an oxidation state: in a salt it's usually smaller, and in an alloy it also counts how the atoms share the space.", "Our own script averages the atoms' charges, and gives any maximum of the density on a bond between two like atoms of a non-metal or metalloid to those atoms.", "The remaining notes are on the crystal's structure and ground state.", "The gap in r²SCAN+rVV10 is typically 20 to 30% too narrow, by our tests."], "values": {"mean_charges_e": {"Cs": 0.92, "H": 0.13, "C": 0.38, "O": -1.23, "Cl": -0.25}, "charges_of_unlike_sites_e": {"H1": 0.65, "H2": 0.08, "H3": 0.09, "H4": 0.08, "H5": 0.09, "H6": 0.07, "C1": -0.01, "C2": 0.59, "C3": 0.02, "C4": 0.08, "C5": 1.75, "C6": 0.45, "C7": 0.06, "C8": 0.07, "O1": -1.16, "O2": -1.27, "O3": -1.27}, "mean_basin_volumes_Å3": {"Cs": 35.3, "H": 5.8, "C": 8.9, "O": 15.5, "Cl": 31.0}}, "structure": {"cell": {"a": 4.842, "b": 7.16, "c": 14.808, "alpha": 99.39, "beta": 94.04, "gamma": 106.13}, "sites": [["Cs", "1a", 0, 0, 0], ["H", "1c", 0, 0.5, 0], ["H", "2i", 0.1421, 0.5597, 0.7381], ["H", "2i", 0.2235, 0.4516, 0.3877], ["H", "2i", 0.3248, 0.5451, 0.8827], ["H", "2i", 0.341, 0.9442, 0.6223], ["H", "2i", 0.5002, 0.5419, 0.2099], ["C", "2i", 0.0305, 0.5763, 0.2867], ["C", "2i", 0.0449, 0.7432, 0.2478], ["C", "2i", 0.2371, 0.5813, 0.3578], ["C", "2i", 0.275, 0.9151, 0.2823], ["C", "2i", 0.3941, 0.6231, 0.0831], ["C", "2i", 0.3907, 0.4186, 0.8495], ["C", "2i", 0.4625, 0.7529, 0.3899], ["C", "2i", 0.4844, 0.9211, 0.3522], ["O", "2i", 0.1469, 0.2485, 0.8211], ["O", "2i", 0.1718, 0.4692, 0.0548], ["O", "2i", 0.4323, 0.7841, 0.0596], ["Cl", "2i", 0.2935, 0.1279, 0.2387], ["Cl", "2i", 0.2793, 0.2395, 0.5212]], "relaxed_in": "r²SCAN+rVV10", "starting_structure": "a measured one from the Crystallography Open Database"}, "ground_state": {"method": "r²SCAN+rVV10", "program": "our DFT code", "energy_above_hull_meV_per_atom": 271, "magnetic_order": "none"}, "notes_on_the_results": {"notes": ["The basins leave out 5% of the cell, where the density is under 0.001 electrons per bohr³."]}, "run_times": {"this_property": ["Our DFT code, r²SCAN+rVV10 single point with Bader charges (38 atoms, 96 k-points): 33 s on 16 vCPUs (AMD EPYC)."]}}